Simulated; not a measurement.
{"property": "core-level binding energies and their shifts (XPS)", "surface": "bare NiSi(010), in the setting Pnma, whose b is the shortest axis", "species": "GaEt3 (triethylgallium), after a reaction on the surface. It is split into C2H5Ga (bonded to the surface's Ni) and 2 × C2H5 (bonded to the surface's Si). Within the adsorbate 2 Ga–C bonds opened.", "structure_from": "r²SCAN+rVV10 in our DFT code relaxed it, after a search with a learned potential. That search was for the whole adsorbate and met this product on the way, so other products may lie lower, and the barrier to it wasn't calculated. In that functional it lies at -3.49 eV from the clean slab and the free adsorbate.", "series": ["Core levels of the products of the adsorption of compounds of Ga on bare NiSi(010), in the setting Pnma, whose b is the shortest axis, changing the ligands", "Core levels of the products of the adsorption of GaEt3 on bare silicides and aluminides, changing the compound"], "slab": "The slab was cut from the bulk crystal, with 5 atomic layers. The lowest 2 are held at the bulk's places. Here its cell has 40 Ni, 40 Si, Ga, 6 C and 15 H in all, on 1.13 nm², which makes 0.89 of the added species per nm². This five-layer slab takes a (1×2) distortion of up to 0.5 Å, which is calculated and not a measured one, and an adsorbate can change it. The clean face is metastable, as a rearranged form of a slab of 80 atoms lies about 0.1 eV lower in r²SCAN+rVV10.", "definition": "A binding energy is the energy that takes one electron out of that atom's core shell, with the other electrons relaxed and the nuclei held, as in the main line of an X-ray photoelectron spectrum (XPS). It counts from the Fermi level. For a shift from a gas, the clean face's work function is added. A shift is this line less the other, so that a positive one is a higher binding energy. Its initial-state part is the change in the depth of the shell's Kohn–Sham level without a hole, and its final-state part is the rest, which is negative where the hole is better screened. Satellites, multiplets and vibrations are left out.", "method": "Plane-wave PAW DFT in VASP 6.6.1, in r²SCAN, RPBE and PBEsol, all on that one structure, with a cutoff of 450 eV, real-space projectors, Gaussian smearing of 0.15 eV, a shifted 3×3 mesh, and the Coulomb kernel cut off across the vacuum. The PAW files are Ni, Si_GW, Ga_d, C and H. Each energy is the difference of two self-consistent total energies, with and without the hole (ΔSCF). The hole is spherical and has no spin, and the rest of the core is frozen. The runs have no spin. The electron goes to the Fermi level. Our own classical correction, for a charge and its mirror image with the calculated dipole, takes out the repulsion of the hole's periodic images. Charges are Bader's, from critic2, and count the hole's own. They're only a rough guide to a shift, since a hole makes its atom's basin swell, and the border between two atoms of one element moves easily. So a species' gain of Bader electrons overstates what the hole draws from the slab, most of all where its atom is bonded to the surface. A bond here is a distance within about 0.4 Å of the sum of two covalent radii.", "scale": "The calculation gives only differences, so each functional is made to match one measured line of each element, which no shift depends on: Ga 2p3/2 at 1116.4 eV from the Fermi level in gallium (as given by the X-Ray Data Booklet); C 1s at 290.84 eV in CH4 gas (as given by Wang and Chong, 2025); Ni 2p3/2 at 852.8 eV from the Fermi level in NiAl (as given by Hsu et al., 1988); Si 2p3/2 at 107.1 eV in SiH4 gas (our estimate from the 107.3 eV that Ozaki et al., 2016 give for Si 2p, which we take for the doublet's centre).", "known_errors": "Our lab check was on faces of metals, clean and with atoms or small molecules. r²SCAN missed 19 measured shifts of the substrate's own top atoms by 0.07 eV on average, or 20% of their mean size (RPBE by 0.06 eV and PBEsol by 0.06 eV), and by 0.1 at most, and had the right sign in 15 of the 15 of 0.2 eV or more. It missed 34 binding energies by 0.20 eV on average, or 0.05% (RPBE by 0.26 eV and PBEsol by 0.27 eV), and by 0.7 at most. In a change of those from one species or surface to another it missed by 0.29 eV, or 23% of the changes' mean size. That met our own marks. It had no case like this one, with such a species on this sort of substrate, so these values' errors may be larger. The scale of Ga and Ni is set in a metallic crystal, and carries over to other materials less well. On such scales r²SCAN's binding energies of gases were off from measurements by -0.1 to +0.1 eV for Sn, -1.2 to -0.3 eV for Ti, -1.1 to -0.3 eV for Cr, +0.3 to +0.4 eV for Fe and +0.2 to +0.9 eV for Co (at most 0.3%), and no other element was tested. A distance between such a line and another element's has that error too, and shifts between like compounds should be surer. On the molecules by which we chose the PAW files, r²SCAN's shifts differed on average from those of all-electron PySCF, whose whole core relaxes, by 0.04 eV for Ga (2%; 4 molecules; 0.29 eV in the final-state part alone), 0.05 eV for C (1%; 10 molecules; 0.03 eV in the final-state part alone), 0.08 eV for Ni (8%; 3 molecules; 0.23 eV in the final-state part alone) and 0.18 eV for Si (7%; 6 molecules; 0.11 eV in the final-state part alone). In tests on Al, Cu or Ru, a line moved by 0.02 eV on average and 0.07 at most with the holes twice as far apart, at the same coverage (6 holes, in PBEsol); by 0.01 eV on average and 0.02 at most with a finer k-mesh (6 holes, in PBEsol); by 0.04 eV on average and 0.14 at most with a cutoff of 600 eV and exact projectors (6 holes, in r²SCAN). At the top of a tall species the holes' distance moved one by 0.11 eV. No thicker slab of a metal was tested. No shift of a surface species from a free molecule was checked against measurements, and such a one also has the error of the face's vacuum level. The lines are for this coverage, and include the field of the species in the other cells. In three PBEsol tests outside metals, a quarter of the coverage moved a line by 0.14 to 0.37 eV, or 14 to 27% of the species' change to the vacuum level. A line also depends on its structure: bonds 0.02 Å shorter moved one molecule's Hf 4f by 0.22 eV.", "substrate": {"about": "Its own lines are of a hole in a supercell of 96 atoms of the bulk crystal, at the slab's calculated lattice. The scales' crystals have lattices of their own, so even a pure metal's line can differ a little from the one that sets its scale.", "binding_energy_eV": {"Ni 2p3/2": {"r²SCAN": 853.74, "RPBE": 853.68, "PBEsol": 853.66}, "Si 2p3/2": {"r²SCAN": 99.57, "RPBE": 99.68, "PBEsol": 99.77}}, "clean_face's_work_function_eV": {"r²SCAN": 4.72, "RPBE": 4.54, "PBEsol": 4.73}, "work_function_with_the_species_in_r²SCAN_eV": 3.91}, "lines": [{"line": "Ga 2p3/2", "atom": "Ga1", "which_is": "Ga in C2H5Ga, bonded to C, and to 2 Ni of the surface", "atoms_like_it_with_itself": 1, "bond_lengths_ang": {"C": [1.97], "surface Ni": [2.32, 2.35]}, "height_over_the_clean_face's_outermost_heavy_atom_ang": 1.9, "binding_energy_eV": {"r²SCAN": 1116.63, "RPBE": 1116.63, "PBEsol": 1116.61}, "shifts": [{"from": "free GaEt3's Ga bonded to 3 C", "eV": {"r²SCAN": -1.42, "RPBE": -1.45, "PBEsol": -1.32}, "initial-state_part_in_r²SCAN_eV": 1.76, "final-state_part_in_r²SCAN_eV": -3.18}], "in_r²SCAN": {"bader_charge_without_and_with_the_hole_e": [0.69, 0.56], "species'_gain_of_bader_electrons_with_the_hole": 1.1, "correction_for_the_hole's_images_already_included_eV": 0.0}}, {"line": "C 1s", "atom": "C2", "which_is": "C in C2H5, bonded to 2 H and C, and to Si of the surface", "atoms_like_it_with_itself": 2, "bond_lengths_ang": {"H": [1.1, 1.1], "C": [1.53], "surface Si": [1.91]}, "height_over_the_clean_face's_outermost_heavy_atom_ang": 2.0, "binding_energy_eV": {"r²SCAN": 283.73, "RPBE": 283.78, "PBEsol": 283.83}, "shifts": [{"from": "free GaEt3's C bonded to 2 H, C and Ga", "eV": {"r²SCAN": -1.03, "RPBE": -1.13, "PBEsol": -1.05}, "initial-state_part_in_r²SCAN_eV": 1.11, "final-state_part_in_r²SCAN_eV": -2.14}], "in_r²SCAN": {"bader_charge_without_and_with_the_hole_e": [-0.67, -1.37], "species'_gain_of_bader_electrons_with_the_hole": 0.54, "range_of_the_like_atoms'_initial-state_shifts_from_this_one_eV": [0.0, 0.13], "correction_for_the_hole's_images_already_included_eV": -0.02}}, {"line": "C 1s", "atom": "C3", "which_is": "C in C2H5Ga, bonded to 2 H, C and Ga", "atoms_like_it_with_itself": 1, "bond_lengths_ang": {"H": [1.09, 1.09], "C": [1.53], "Ga": [1.97]}, "height_over_the_clean_face's_outermost_heavy_atom_ang": 3.8, "binding_energy_eV": {"r²SCAN": 284.03, "RPBE": 284.1, "PBEsol": 284.15}, "shifts": [{"from": "free GaEt3's C bonded to 2 H, C and Ga", "eV": {"r²SCAN": -0.73, "RPBE": -0.81, "PBEsol": -0.73}, "initial-state_part_in_r²SCAN_eV": 1.45, "final-state_part_in_r²SCAN_eV": -2.18}], "in_r²SCAN": {"bader_charge_without_and_with_the_hole_e": [-0.36, -1.15], "species'_gain_of_bader_electrons_with_the_hole": 0.81, "correction_for_the_hole's_images_already_included_eV": -0.1}}, {"line": "C 1s", "atom": "C4", "which_is": "C in C2H5, bonded to 3 H and C", "atoms_like_it_with_itself": 2, "bond_lengths_ang": {"H": [1.09, 1.09, 1.09], "C": [1.53]}, "height_over_the_clean_face's_outermost_heavy_atom_ang": 2.5, "binding_energy_eV": {"r²SCAN": 284.4, "RPBE": 284.43, "PBEsol": 284.39}, "shifts": [{"from": "free GaEt3's C bonded to 3 H and C", "eV": {"r²SCAN": -1.2, "RPBE": -1.31, "PBEsol": -1.23}, "initial-state_part_in_r²SCAN_eV": 0.93, "final-state_part_in_r²SCAN_eV": -2.13}], "in_r²SCAN": {"bader_charge_without_and_with_the_hole_e": [-0.04, -1.12], "species'_gain_of_bader_electrons_with_the_hole": 0.45, "range_of_the_like_atoms'_initial-state_shifts_from_this_one_eV": [0.0, 0.19], "correction_for_the_hole's_images_already_included_eV": -0.04}}, {"line": "C 1s", "atom": "C5", "which_is": "C in C2H5Ga, bonded to 3 H and C", "atoms_like_it_with_itself": 1, "bond_lengths_ang": {"H": [1.09, 1.09, 1.09], "C": [1.53]}, "height_over_the_clean_face's_outermost_heavy_atom_ang": 3.9, "binding_energy_eV": {"r²SCAN": 284.97, "RPBE": 285.04, "PBEsol": 284.97}, "shifts": [{"from": "free GaEt3's C bonded to 3 H and C", "eV": {"r²SCAN": -0.63, "RPBE": -0.7, "PBEsol": -0.64}, "initial-state_part_in_r²SCAN_eV": 1.1, "final-state_part_in_r²SCAN_eV": -1.73}], "in_r²SCAN": {"bader_charge_without_and_with_the_hole_e": [0.0, -1.11], "species'_gain_of_bader_electrons_with_the_hole": 0.65, "correction_for_the_hole's_images_already_included_eV": -0.15}}, {"line": "Ni 2p3/2", "atom": "Ni6", "which_is": "surface Ni bonded to 4 Si, and to Ga of the species", "atoms_like_it_with_itself": 1, "bond_lengths_ang": {"Si": [2.2, 2.24, 2.32, 2.38], "species Ga": [2.32]}, "height_over_the_clean_face's_outermost_heavy_atom_ang": 0.1, "binding_energy_eV": {"r²SCAN": 853.32, "RPBE": 853.26, "PBEsol": 853.25}, "shifts": [{"from": "the substrate's own line", "eV": {"r²SCAN": -0.42, "RPBE": -0.41, "PBEsol": -0.41}, "initial-state_part_in_r²SCAN_eV": -0.45, "final-state_part_in_r²SCAN_eV": 0.03}], "in_r²SCAN": {"bader_charge_without_and_with_the_hole_e": [-0.6, -0.21], "correction_for_the_hole's_images_already_included_eV": 0.0}}, {"line": "Si 2p3/2", "atom": "Si7", "which_is": "surface Si bonded to 4 Ni and Si, and to C of the species", "atoms_like_it_with_itself": 2, "bond_lengths_ang": {"Ni": [2.27, 2.41, 2.46, 2.47], "Si": [2.47], "species C": [1.91]}, "height_over_the_clean_face's_outermost_heavy_atom_ang": 0.2, "binding_energy_eV": {"r²SCAN": 99.19, "RPBE": 99.28, "PBEsol": 99.4}, "shifts": [{"from": "the substrate's own line", "eV": {"r²SCAN": -0.38, "RPBE": -0.39, "PBEsol": -0.37}, "initial-state_part_in_r²SCAN_eV": -0.46, "final-state_part_in_r²SCAN_eV": 0.08}], "in_r²SCAN": {"bader_charge_without_and_with_the_hole_e": [0.92, -0.05], "range_of_the_like_atoms'_initial-state_shifts_from_this_one_eV": [0.0, 0.11], "correction_for_the_hole's_images_already_included_eV": 0.0}}, {"line": "Ni 2p3/2", "atom": "Ni8", "which_is": "surface Ni bonded to 5 Si, and to Ga of the species", "atoms_like_it_with_itself": 1, "bond_lengths_ang": {"Si": [2.29, 2.32, 2.39, 2.47, 2.66], "species Ga": [2.35]}, "height_over_the_clean_face's_outermost_heavy_atom_ang": -0.1, "binding_energy_eV": {"r²SCAN": 853.27, "RPBE": 853.22, "PBEsol": 853.21}, "shifts": [{"from": "the substrate's own line", "eV": {"r²SCAN": -0.47, "RPBE": -0.46, "PBEsol": -0.46}, "initial-state_part_in_r²SCAN_eV": -0.42, "final-state_part_in_r²SCAN_eV": -0.05}], "in_r²SCAN": {"bader_charge_without_and_with_the_hole_e": [-0.41, -0.06], "correction_for_the_hole's_images_already_included_eV": 0.0}}], "agreement_of_the_functionals": {"shifts_whose_sign_they_agree_on": 8, "shifts_whose_sign_they_disagree_on": 0, "their_mean_span": "0.07 eV, or 8% of the shifts' mean size"}, "clean_face's_top_atoms'_binding_energies_in_r²SCAN_eV": ["Si bonded to 4 Ni and Si, 0.0 Å deep: 98.99", "Ni bonded to 4 Si, 0.0 Å deep: 852.90", "Si bonded to 5 Ni, 0.0 Å deep: 99.49", "Ni bonded to 5 Si, 0.1 Å deep: 852.82", "Ni bonded to 6 Si, 1.4 Å deep: 853.49", "Si bonded to 6 Ni and Si, 1.7 Å deep: 99.35", "Ni bonded to 6 Si, 2.0 Å deep: 853.55"], "structure": {"about": "In Å, with z along the outward normal. The atoms with lines are numbered, and the rest of the species and the slab's nearest atoms follow.", "cell_ang": [[10.179, 0.0, 0.0], [0.0, 11.095, 0.0], [0.0, 0.0, 22.0]], "atoms": ["Ga1 0.00 0.00 0.00", "C2 0.93 4.12 0.04", "C3 -0.36 -0.45 1.88", "C4 2.25 4.64 0.59", "C5 -1.19 -1.73 1.99", "Ni6 1.31 0.46 -1.86", "Si7 0.51 4.62 -1.75", "Ni8 -1.17 -0.23 -2.03", "H -1.37 -1.99 3.03", "H -2.16 -1.62 1.49", "H -0.68 -2.58 1.52", "H 0.61 -0.56 2.38", "H -0.87 0.40 2.34", "H 3.10 4.22 0.04", "H 2.32 5.73 0.51", "H 2.37 4.37 1.64", "H 0.89 3.03 0.11", "H 0.10 4.51 0.64", "C -3.25 1.96 0.83", "C -2.11 2.63 0.06", "H -4.22 2.20 0.39", "H -3.16 0.86 0.81", "H -3.28 2.27 1.88", "H -1.16 2.44 0.56", "H -2.25 3.72 0.06", "Si -2.09 2.05 -1.76", "Si 2.99 1.87 -1.93", "Si 2.31 -0.48 -3.63", "Ni -1.20 6.10 -1.97", "Si -2.77 -0.48 -3.64", "Si -0.19 1.41 -3.35", "Si 0.62 -1.81 -2.06", "Ni -1.06 3.59 -3.27", "Ni 1.35 6.90 -2.06", "Ni 1.45 2.99 -3.36", "Si 2.32 5.19 -3.34", "Ni -1.05 -1.92 -3.89", "Si -1.92 -2.78 -1.93", "Ni -3.75 0.48 -1.95", "Ni 3.92 -0.28 -2.04", "Ni 3.87 6.05 -1.97", "Ni -1.17 0.30 -5.15", "Si -0.21 7.06 -3.66", "Si 5.58 4.63 -1.94", "Ni 1.38 0.96 -5.18", "Si 0.51 4.11 -5.14", "Ni 3.96 3.56 -3.28"]}, "run_times": ["the ground state of a slab in VASP, in PBEsol and then RPBE and then r²SCAN (102 atoms): 1,580 s on 16 vCPUs (AMD EPYC).", "a core hole of a slab in VASP, in PBEsol and then RPBE and then r²SCAN, 8 runs (102 atoms): 1,288 to 2,047 s each on 16 vCPUs (AMD EPYC, Intel Xeon)."]}